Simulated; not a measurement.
{"formula": "SrAgZn2Al", "space_group": "Imm2", "property": "electric field gradients and quadrupole couplings", "method": {"name": "r²SCAN", "program": "dft", "known_error": "In our tests on 74 crystals, 83 quadrupole couplings of various elements lay typically 10% from the measured ones, and within 25% four times in five, though small ones can be far off."}, "notes": ["The gradients are for atoms at rest. Vzz is the tensor's principal value of largest size. A coupling is the size of eQVzz/h, for the isotope's tabulated quadrupole moment Q (Stone, IAEA, INDC(NDS)-0833, 2021). A site's number counts its element's sites in the structure's order."], "caution": "Some of these results are doubtful; see the notes after them.", "values": {"sites": {"Sr": {"Vzz_1e21_V_per_m2": 2.12, "asymmetry": 0.49, "isotope": "87Sr", "quadrupole_coupling_size_MHz": 15.6, "highest_NQR_line_MHz": 2.55}, "Ag": {"Vzz_1e21_V_per_m2": 3.64, "asymmetry": 0.26}, "Zn1": {"Vzz_1e21_V_per_m2": -1.52, "asymmetry": 0.18, "isotope": "67Zn", "quadrupole_coupling_size_MHz": 4.47, "highest_NQR_line_MHz": 1.33}, "Zn2": {"Vzz_1e21_V_per_m2": -1.11, "asymmetry": 0.55, "isotope": "67Zn", "quadrupole_coupling_size_MHz": 3.28, "highest_NQR_line_MHz": 0.935}, "Al": {"Vzz_1e21_V_per_m2": -1.04, "asymmetry": 0.61, "Vzz_axis": "along c", "isotope": "27Al", "quadrupole_coupling_size_MHz": 3.69, "highest_NQR_line_MHz": 1.04}}}, "structure": {"cell": {"a": 4.355, "b": 4.351, "c": 11.143}, "sites": [["Sr", "2a", 0, 0, 0], ["Ag", "2a", 0, 0, 0.3797], ["Zn", "2a", 0, 0, 0.6202], ["Zn", "2b", 0, 0.5, 0.2413], ["Al", "2b", 0, 0.5, 0.7465]], "relaxed_in": "r²SCAN", "starting_structure": "a calculated one from the Alexandria database"}, "ground_state": {"method": "r²SCAN", "program": "dft", "energy_above_hull_meV_per_atom": 50, "magnetic_order": "none"}, "notes_on_the_results": {"notes": ["By Löwdin's projections, Al's p orbital along the axis of Vzz holds 0.99 electrons, and the two across it 0.98 each on average. These counts move charge from anions to cations, so they compare only between sites with like neighbours, and to about 0.03 electron. In our tests an imbalance of under 0.2 electron followed the gradient poorly.", "At Sr, Ag, Zn1 and Zn2, a coarser mesh of k-points may change the gradient by up to a quarter, or by 0.04 × 10²¹ V/m² where it is small."]}, "run_times": {"this_property": ["r²SCAN single point with electric field gradients (5 atoms, 3,840 k-points): 25 s on 16 vCPUs (AMD EPYC).", "r²SCAN single point with electric field gradients (5 atoms, 1,920 k-points): 46 s on 4 vCPUs (AMD EPYC).", "r²SCAN single point (5 atoms, 864 k-points): 27 s on 4 vCPUs (AMD EPYC).", "Together these used 12 vCPU-minutes."]}}